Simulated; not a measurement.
{"formula": "NbP2S8", "space_group": "P-4n2", "property": "electric field gradients and quadrupole couplings", "method": {"name": "r²SCAN", "program": "dft", "known_error": "In our tests on 74 crystals, 83 quadrupole couplings of various elements lay typically 10% from the measured ones, and within 25% four times in five, though small ones can be far off."}, "notes": ["The gradients are for atoms at rest. Vzz is the tensor's principal value of largest size. A coupling is the size of eQVzz/h, for the isotope's tabulated quadrupole moment Q (Stone, IAEA, INDC(NDS)-0833, 2021). A site's number counts its element's sites in the structure's order.", "The remaining notes are on the crystal's structure and ground state.", "The gap in r²SCAN is typically 20 to 30% too narrow, by our tests."], "caution": "The crystal's structure or ground state is in some doubt; see the notes after the results.", "values": {"sites": {"Nb": {"Vzz_1e21_V_per_m2": 4.26, "asymmetry": 0.54, "Vzz_axis": "at 79° to its shortest bond (to S)", "isotope": "93Nb", "quadrupole_coupling_size_MHz": 33.0, "highest_NQR_line_MHz": 5.37}, "P": {"Vzz_1e21_V_per_m2": -4.0, "asymmetry": 0.63}, "S1": {"Vzz_1e21_V_per_m2": 17.1, "asymmetry": 0.58, "isotope": "33S", "quadrupole_coupling_size_MHz": 28.8, "highest_NQR_line_MHz": 15.2}, "S2": {"Vzz_1e21_V_per_m2": -20.8, "asymmetry": 0.68, "isotope": "33S", "quadrupole_coupling_size_MHz": 34.9, "highest_NQR_line_MHz": 18.7}, "S3": {"Vzz_1e21_V_per_m2": 18.8, "asymmetry": 0.15, "isotope": "33S", "quadrupole_coupling_size_MHz": 31.5, "highest_NQR_line_MHz": 15.8}, "S4": {"Vzz_1e21_V_per_m2": 18.1, "asymmetry": 0.51, "isotope": "33S", "quadrupole_coupling_size_MHz": 30.3, "highest_NQR_line_MHz": 15.8}}}, "structure": {"cell": {"a": 12.155, "c": 7.579}, "sites": [["Nb", "4f", 0.0832, 0.4168, 0.25], ["P", "8i", 0.075, 0.1737, 0.0746], ["S", "8i", 0.0095, 0.7762, 0.2863], ["S", "8i", 0.0214, 0.8537, 0.8456], ["S", "8i", 0.0582, 0.5591, 0.4868], ["S", "8i", 0.1843, 0.2874, 0.0089]], "relaxed_in": "r²SCAN", "starting_structure": "a measured one from the Crystallography Open Database"}, "ground_state": {"method": "r²SCAN", "program": "dft", "energy_above_hull_meV_per_atom": 0, "magnetic_order": "none"}, "notes_on_the_results": {"notes": ["By Löwdin's projections, Nb's d orbitals hold 3.99 electrons, and dxy + dx²−y² − (dxz + dyz)/2 − dz² is +0.28, with z along the axis of Vzz. These counts move charge from anions to cations, so they compare only between sites with like neighbours, and to about 0.03 electron. A positive imbalance makes Vzz more positive, but uneven p orbitals, which aren't counted, often outweigh it.", "The remaining notes are on the crystal's structure and ground state.", "Its volume ends 7% larger than in the measured structure from which it began, which is beyond the usual error."]}, "run_times": {"this_property": ["r²SCAN single point with electric field gradients (44 atoms, 45 k-points): 22 s on 16 vCPUs (AMD EPYC).", "r²SCAN single point (44 atoms, 45 k-points): 39 s on 16 vCPUs (AMD EPYC).", "Together these used 16 vCPU-minutes."]}}